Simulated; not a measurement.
{"formula": "Mg2ZrSn", "space_group": "P4/mmm", "property": "plasma frequency and Fermi velocity", "method": {"name": "r²SCAN", "program": "The DFT code and BoltzTraP2 26.3.1", "known_error": "In our tests on 28 metals, its plasma frequencies missed the measured ones by 13% in the median and were mostly too high, most of all in the magnets Fe and FeSn, at 1.7 and 2.6 times the measured."}, "notes": ["BoltzTraP2 interpolated the bands from 1402 irreducible k-points. The sums over the Fermi surface are at 300 K, without spin–orbit coupling. The plasma frequency is Drude's, unscreened. All electrons are taken to have one mean free path λ, which isn't calculated. Correlations that make electrons heavier are left out.", "These are the figures of the magnetic order that is given, and can change much with that order."], "caution": "The crystal's structure or ground state is in some doubt; see the notes after the results.", "structure": {"cell": {"a": 4.339, "c": 4.51}, "sites": [["Mg", "2e", 0, 0.5, 0.5], ["Zr", "1a", 0, 0, 0], ["Sn", "1c", 0.5, 0.5, 0]], "relaxed_in": "r²SCAN", "starting_structure": "a calculated one from the Alexandria database"}, "values": {"plasma_frequency_eV": 3.99, "rms_fermi_velocity_1e5_m_per_s": 5.92, "resistivity_times_mean_free_path_1e-16_ohm_m2": 20.1, "lowest_plasma_frequency_eV": 3.54, "highest_plasma_frequency_eV": 4.2, "resistivity_times_mean_free_path_along_best_axis_1e-16_ohm_m2": 18.3, "resistivity_times_mean_free_path_along_worst_axis_1e-16_ohm_m2": 24.8}, "ground_state": {"method": "r²SCAN", "program": "dft", "energy_above_hull_meV_per_atom": 18, "magnetic_order": "antiferromagnetic", "kind_of_order_is_decided_in_this_method": false}, "notes_on_the_results": {"notes": ["The plasma frequency is 4.20 eV in the ab plane and 3.54 along c, with a root mean square of 3.99. On their own k-mesh, these sums have 0.37 states per eV and atom at the Fermi level.", "The resistivity times λ is 18.3 × 10⁻¹⁶ Ω m² in the ab plane and 24.8 along c, with a harmonic mean of 20.1.", "The remaining notes are on the crystal's structure and ground state.", "The magnetic order is undecided, since the lowest states are too close to rank with confidence. Only some starts reach its moments, and DFT often gives such a metal moments that the real one lacks, so this one's may not be real."]}, "run_times": {"this_property": ["r²SCAN single point with band energies, 7 runs (8 atoms, 1,458 k-points, spin-polarised): from 16 s (bands at 84 k-points) to 56 s (bands at 1,402 k-points) on 16 vCPUs (AMD EPYC), summing to 4.1 min.", "BoltzTraP2, band interpolation and Boltzmann transport, 4 runs (8 atoms, 8 bands): from 7 s (84 irreducible k-points) to 25 s (1,402 irreducible k-points) on 4 vCPUs (AMD EPYC), summing to 56 s.", "Together these used 70 vCPU-minutes."]}}